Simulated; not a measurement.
{"formula": "AsS5F", "space_group": "P1", "property": "Bader charges", "method": {"name": "r²SCAN+rVV10, with Bader's analysis of the density", "program": "our DFT code", "known_error": "In our tests on over 100 crystals, our DFT code's and VASP's mean charges of an element differed by 0.01 e in the median, and by about 0.3 e at most, in perchlorates, where our DFT code's match a calculation with all the electrons."}, "notes": ["Sites are numbered by element in the order of the structure's list, and are given only where an element's atoms differ by 0.05 e or more.", "A Bader charge is not an oxidation state: in a salt it's usually smaller, and in an alloy it also counts how the atoms share the space.", "Our own script averages the atoms' charges, and gives any maximum of the density on a bond between two like atoms of a non-metal or metalloid to those atoms.", "The remaining notes are on the crystal's structure and ground state.", "The gap in r²SCAN+rVV10 is typically 20 to 30% too narrow, by our tests."], "structure": {"cell": {"a": 4.471, "b": 4.631, "c": 8.088, "alpha": 104.14, "beta": 88.26, "gamma": 100.81}, "sites": [["As", "1a", 0, 0, 0], ["S", "1a", 0.0301, 0.2191, 0.7771], ["S", "1a", 0.0584, 0.71, 0.3356], ["S", "1a", 0.3819, 0.7096, 0.5149], ["S", "1a", 0.6662, 0.4283, 0.3858], ["S", "1a", 0.7462, 0.5144, 0.869], ["F", "1a", 0.375, 0.9183, -0.0148]], "relaxed_in": "r²SCAN+rVV10", "starting_structure": "a calculated one from the Alexandria database"}, "values": {"mean_charges_e": {"As": 1.2, "S": -0.1, "F": -0.71}, "charges_of_unlike_sites_e": {"S1": -0.26, "S2": -0.03, "S3": 0.02, "S4": 0.01, "S5": -0.23}, "mean_basin_volumes_Å3": {"As": 19.3, "S": 25.1, "F": 14.9}}, "ground_state": {"method": "r²SCAN+rVV10", "program": "our DFT code", "energy_above_hull_meV_per_atom": 101, "magnetic_order": "none"}, "run_times": {"this_property": ["Our DFT code, r²SCAN+rVV10 single point with Bader charges (7 atoms, 270 k-points): 11 s on 16 vCPUs (AMD EPYC)."]}}